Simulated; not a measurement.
{"formula": "Rh5Ga2Sb", "space_group": "Pbam", "property": "plasma frequency and Fermi velocity", "method": {"name": "r²SCAN", "program": "The DFT code and BoltzTraP2 26.3.1", "known_error": "In our tests on 28 metals, its plasma frequencies missed the measured ones by 13% in the median and were mostly too high, most of all in the magnets Fe and FeSn, at 1.7 and 2.6 times the measured."}, "notes": ["BoltzTraP2 interpolated the bands from 1035 irreducible k-points. The sums over the Fermi surface are at 300 K, without spin–orbit coupling. The plasma frequency is Drude's, unscreened. All electrons are taken to have one mean free path λ, which isn't calculated. Correlations that make electrons heavier are left out.", "These are the figures of the magnetic order that is given, and can change much with that order."], "caution": "The crystal's structure or ground state is in some doubt; see the notes after the results.", "values": {"plasma_frequency_eV": 2.26, "rms_fermi_velocity_1e5_m_per_s": 1.98, "resistivity_times_mean_free_path_1e-16_ohm_m2": 20.9, "lowest_plasma_frequency_eV": 2.03, "highest_plasma_frequency_eV": 2.57, "resistivity_times_mean_free_path_along_best_axis_1e-16_ohm_m2": 17.3, "resistivity_times_mean_free_path_along_worst_axis_1e-16_ohm_m2": 23.5, "spin_polarisation_of_current_percent": 2}, "structure": {"cell": {"a": 5.446, "b": 10.399, "c": 4.157}, "sites": [["Rh", "2a", 0, 0, 0], ["Rh", "4g", 0.1482, 0.2695, 0], ["Rh", "4h", 0.1721, 0.6113, 0.5], ["Ga", "4h", 0.121, 0.8534, 0.5], ["Sb", "2c", 0, 0.5, 0]], "relaxed_in": "r²SCAN", "starting_structure": "a calculated one from the Alexandria database"}, "ground_state": {"method": "r²SCAN", "program": "dft", "energy_above_hull_meV_per_atom": 21, "magnetic_order": "ferromagnetic", "kind_of_order_is_decided_in_this_method": false}, "notes_on_the_results": {"notes": ["The plasma frequency is 2.57 eV along c, 2.15 along a and 2.03 along b, with a root mean square of 2.26.", "The resistivity times λ is 17.3 × 10⁻¹⁶ Ω m² along c, 23.3 along b and 23.5 along a, with a harmonic mean of 20.9.", "The mean plasma frequency is 1.62 eV for the majority spin and 1.58 eV for the minority spin, which add in squares. In these sums the two spins have 0.34 and 0.40 states per eV and atom, with root-mean-square velocities of 2.09 and 1.88 × 10⁵ m/s. With one relaxation time, the current's spin polarisation is 2%, in favour of the majority spin.", "The remaining notes are on the crystal's structure and ground state.", "DFT often gives a metal weak moments that the real one lacks, so this one's may not be real."]}, "run_times": {"this_property": ["r²SCAN single point with band energies, 9 runs (16 atoms, 378 k-points, spin-polarised): from 40 s (bands at 165 k-points) to 2.5 min (bands at 320 k-points) on 16 vCPUs, summing to 13 min.", "BoltzTraP2, band interpolation and Boltzmann transport, 4 runs (16 atoms, 18 bands): from 4 s (64 irreducible k-points) to 10 s (1,035 irreducible k-points) on 4 vCPUs (AMD EPYC), summing to 24 s.", "Together these used 3.6 vCPU-hours."]}}